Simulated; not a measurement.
{"formula": "KAg2PS4", "space_group": "I-42m", "property": "the band gap in LAK, TASK, mTASK or HLE17, semilocal stand-ins for a hybrid", "method": {"name": "a meta-GGA made for gaps, starting from the crystal as relaxed in r²SCAN", "program": "VASP 6.6.1", "settings": {"functional": "LAK"}, "run_in": "LAK", "in_general": "Each meta-GGA is self-consistent on the ground state's structure and magnetic order, without spin–orbit coupling. In our tests against measured gaps, mean errors for s–p semiconductors and wide-gap insulators were: TASK +0.1 and −0.5 eV, mTASK +0.4 and +0.5, LAK −0.2 and −2.4, HLE17 −0.3 and −1.7, and r²SCAN −0.6 and −2.5. All were low for oxides with empty d shells, and TASK averaged −0.7 in oxides and fluorides. VASP gives the levels, and our own scripts find the band edges. Any check in GPAW calls Libxc through a wrapper of our own for LAK and HLE17, and makes some of its PAW files afresh."}, "values": {"band_gap_in_LAK_in_eV": 1.98, "excess_of_the_least_direct_gap_over_the_band_gap_in_LAK_in_eV": 0.3}, "structure": {"cell": {"a": 6.632, "c": 8.247}, "sites": [["K", "2a", 0, 0, 0], ["Ag", "4d", 0, 0.5, 0.25], ["P", "2b", 0, 0, 0.5], ["S", "8i", 0.1813, 0.1813, 0.3601]], "relaxed_in": "r²SCAN", "starting_structure": "a measured one from the Crystallography Open Database"}, "notes_on_the_results": {"notes": ["Band gap in LAK, by VASP, on the structure that r²SCAN gave: 1.98 eV, indirect, from the zone-boundary point k = (0, 0, 1) to Γ. The least direct gap is 2.29 eV, at the zone-boundary point k = (0, 0, 1). Here k is in the reciprocal axes of the conventional cell.", "Band gap in r²SCAN itself, by our DFT code in the ground state: 1.61 eV, indirect, from the zone-boundary point k = (0, 0, 1) to Γ."]}, "run_times": {"this_calculation": ["VASP, LAK ground state and band-edge search (8 atoms, 75 k-points): 2.6 min on 16 vCPUs (AMD EPYC)."]}}